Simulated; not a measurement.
{"formula": "K4BeP2", "space_group": "R-3m", "property": "electronic permittivity and Born charges", "method": {"name": "HSE06 perturbation theory, with the ions held, on the structure from r²SCAN+rVV10", "program": "dft", "known_error": "In our tests of HSE06 on 19 crystals without moments, the electronic permittivity was typically 2% from the measured one, and at worst 35% too low."}, "notes": ["The indices and the reflectance, at normal incidence, hold well below the gap and above the vibrations, and the polarisability is by Clausius and Mossotti's relation. A single permittivity is a mean over directions, and the single index and the reflectance follow from the mean electronic permittivity. The principal indices are listed lowest first, and the birefringence is their spread.", "Tensors have x along a and y in the plane of a and b, and a Born tensor is that of the atom at its site's listed position, with a row for each direction of the field. An element's sites are numbered in the structure's order.", "The structure's stability wasn't tested in HSE06.", "The remaining notes are on the crystal's structure and ground state.", "The gap in r²SCAN+rVV10 is typically 20 to 30% too narrow, by our tests."], "caution": "Some of these results are doubtful; see the notes after them.", "values": {"electronic_permittivity": 3.91, "refractive_index": 1.98, "principal_refractive_indices": [1.916, 1.916, 2.095], "birefringence": 0.178, "reflectance_below_the_gap": 0.108, "electronic_polarisability_Å3_per_formula_unit": 26.0, "electronic_permittivity_tensor": [[3.67, 0, 0], [0, 3.67, 0], [0, 0, 4.39]], "born_charges_e": [{"site": "K1", "mean": 1.05, "tensor": [[0.92, 0, 0], [0, 0.92, 0], [0, 0, 1.3]]}, {"site": "K2", "mean": 0.95, "tensor": [[1.07, 0, 0], [0, 1.07, 0], [0, 0, 0.7]]}, {"site": "Be", "mean": 0.29, "tensor": [[-0.58, 0, 0], [0, -0.58, 0], [0, 0, 2.02]]}, {"site": "P", "mean": -2.14, "tensor": [[-1.71, 0, 0], [0, -1.71, 0], [0, 0, -3.02]]}]}, "structure": {"cell": {"a": 5.529, "c": 25.056}, "sites": [["K", "6c", 0, 0, 0.2085], ["K", "6c", 0, 0, 0.3761], ["Be", "3a", 0, 0, 0], ["P", "6c", 0, 0, 0.0791]], "relaxed_in": "r²SCAN+rVV10", "starting_structure": "a measured one from the Crystallography Open Database"}, "ground_state": {"method": "r²SCAN+rVV10", "program": "dft", "energy_above_hull_meV_per_atom": 0, "magnetic_order": "none"}, "notes_on_the_results": {"notes": ["Those differ slightly, which adds to the error of any difference between the runs, and can by itself fail a check.", "The field's k-mesh was a little too coarse. So HSE06's response is corrected by two thirds of the change that r²SCAN shows from that mesh to a converged one, since HSE06's electronic permittivity changed by about that share in our tests. Uncorrected, the mean electronic permittivity is 3.88."]}, "run_times": {"this_property": ["HSE06 single point (7 atoms, 25 k-points): 9 s on 16 vCPUs (AMD EPYC).", "HSE06 DFPT permittivity and Born charges with their ground state (7 atoms, 25 k-points): 4.4 min on 16 vCPUs (AMD EPYC).", "r²SCAN DFPT permittivity and Born charges with their ground state (7 atoms, 25 k-points): 37 s on 4 vCPUs (AMD EPYC).", "r²SCAN DFPT permittivity and Born charges with their ground state (7 atoms, 108 k-points, further k-points of its own for the field's response): 9 s on 16 vCPUs (AMD EPYC).", "Together these used 77 vCPU-minutes."]}}